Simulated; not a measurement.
{"formula": "CaZnF4", "space_group": "I4_1/amd", "property": "effective masses", "method": {"name": "r²SCAN without spin–orbit coupling or phonons, as the bare bands' conductivity masses, averaged over each edge's carriers at 300 K", "program": "The DFT code and BoltzTraP2 26.3.1", "known_error": "We have no test on bands as narrow as its holes', whose masses depend strongly on the functional, and whose real carriers often hop as small polarons, while in our tests the electrons' masses of 12 semiconductors were 8% off HSE06's."}, "notes": ["A carrier's mass is the harmonic mean over directions.", "The distance to the next band is the least at one k-point, among the states within 0.1 eV of the edge.", "Coordinates of k are in the reciprocal axes of the conventional cell.", "The remaining notes are on the crystal's structure and ground state.", "The gap of a halide in r²SCAN is typically 25 to 35% too narrow, by our tests."], "structure": {"origin_choice": 2, "cell": {"a": 7.161, "c": 6.854}, "sites": [["Ca", "4a", 0, 0.75, 0.125], ["Zn", "4b", 0, 0.25, 0.375], ["F", "16h", 0, 0.0639, 0.1788]], "relaxed_in": "r²SCAN", "starting_structure": "a calculated one from the Alexandria database"}, "values": {"electron_mass_mₑ": 0.65, "electron_masses_by_direction_mₑ": {"in the ab plane": 0.66, "along c": 0.62}, "electron_density_of_states_mass_mₑ": 0.64, "effective_density_of_conduction_states_at_300_K_per_cm3": 1.3e+19, "conduction_bottom_at": "Γ", "distance_to_the_next_conduction_band_eV": 3.29, "hole_mass_mₑ": 5.5, "hole_masses_by_direction_mₑ": {"in the ab plane": 4.2, "along c": 16}, "hole_density_of_states_mass_mₑ": 16, "effective_density_of_valence_states_at_300_K_per_cm3": 1.6e+21, "valence_top_at": "near k = (0, 0, 0.19)", "distance_to_the_next_valence_band_eV": 0.0}, "ground_state": {"method": "r²SCAN", "program": "dft", "energy_above_hull_meV_per_atom": 79, "magnetic_order": "none"}, "notes_on_the_results": {"notes": ["The valence band comes within 0.02 eV of its top at Γ too.", "Two bands meet at the valence top, to within 5 meV.", "The remaining notes are on the crystal's structure and ground state.", "Another structure of this formula, a measured one (COD 1529060) in space group I4_1/a, lies 66 meV per atom below the crystal."]}, "run_times": {"this_property": ["r²SCAN single point with band energies, 2 runs (12 atoms, 4×4×4 k-mesh): 8 s (bands at 1 k-point) and 12 s (bands at 40 k-points) on 4 vCPUs (AMD EPYC).", "r²SCAN single point with band energies, 4 runs (12 atoms, 4×4×4 k-mesh): from 8 s (bands at 320 k-points) to 16 s (bands at 227 k-points) on 16 vCPUs (AMD EPYC), summing to 48 s.", "BoltzTraP2, band interpolation and Boltzmann transport (12 atoms, 6 bands, 480 irreducible k-points): 9 s on 4 vCPUs (Intel Xeon).", "Together these used 15 vCPU-minutes."]}}